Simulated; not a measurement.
{"formula": "RuPdIn2", "space_group": "P4/mmm", "property": "Bader charges", "method": {"name": "r²SCAN, with Bader's analysis of the density", "program": "our DFT code", "known_error": "In our tests on over 100 crystals, our DFT code's and VASP's mean charges of an element differed by 0.01 e in the median, and by about 0.3 e at most, in perchlorates, where our DFT code's match a calculation with all the electrons."}, "notes": ["A Bader charge is not an oxidation state: in a salt it's usually smaller, and in an alloy it also counts how the atoms share the space.", "Our own script averages the atoms' charges, and gives any maximum of the density on a bond between two like atoms of a non-metal or metalloid to those atoms.", "Electrons between the atoms, as in an electride, count as an atom's unless the density has a maximum there."], "structure": {"cell": {"a": 3.262, "c": 6.338}, "sites": [["Ru", "1a", 0, 0, 0], ["Pd", "1b", 0, 0, 0.5], ["In", "2h", 0.5, 0.5, 0.242]], "relaxed_in": "r²SCAN", "starting_structure": "a calculated one from the Alexandria database"}, "values": {"mean_charges_e": {"Ru": -0.64, "Pd": -0.59, "In": 0.61}, "mean_basin_volumes_Å3": {"Ru": 18.2, "Pd": 18.3, "In": 15.5}}, "ground_state": {"method": "r²SCAN", "program": "our DFT code", "energy_above_hull_meV_per_atom": 68, "magnetic_order": "none"}, "run_times": {"this_property": ["Our DFT code, r²SCAN single point with Bader charges (4 atoms, 3,150 k-points): 30 s on 4 vCPUs (Intel Xeon)."]}}